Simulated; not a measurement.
{"formula": "Rb3U2ZrSe6", "space_group": "C2/m", "property": "electric field gradients and quadrupole couplings", "method": {"name": "r²SCAN+rVV10", "program": "dft", "known_error": "In our tests on 74 crystals, none a known magnet or with a U, 83 quadrupole couplings lay typically 10% from the measured ones, but small ones can be far off, and in four salts with nearly degenerate d orbitals Fe's Mössbauer splittings were mostly 1.6 to 3 times too large."}, "notes": ["The gradients are for atoms at rest. Vzz is the tensor's principal value of largest size. A coupling is the size of eQVzz/h, for the isotope's tabulated quadrupole moment Q (Stone, IAEA, INDC(NDS)-0833, 2021). A site's number counts its element's sites in the structure's order.", "Spin–orbit coupling is left out, which can move the gradients at and beside U. In our tests it moved some heavy elements' by next to nothing, and Bi's in Bi₂Se₃ by over half.", "The gradients are those of the magnetic state, whose order, uneven filling of the orbitals or slight distortion can give a site a gradient or an asymmetry that the structure's symmetry forbids. Where it makes a site's atoms differ, the largest is given. An NQR line leaves out the hyperfine field of that order, which would split it.", "The remaining notes are on the crystal's structure and ground state.", "A partly filled 5f shell has several states in r²SCAN, and a calculation can end in one that is up to 0.1 eV per atom above the lowest, with another gap and another ranking of the magnetic orders. In our tests, r²SCAN's volumes for metals with moments on uranium ran from 4% too small to 7% too large.", "DFT can miss strong correlation in the 5f bands of uranium, so the real states at the Fermi level may be quite different.", "r²SCAN+rVV10 can give a metal moments that are too large, or that the real one lacks, and can choose the wrong order."], "caution": "Some of these results are doubtful; see the notes after them.", "structure": {"cell": {"a": 7.232, "b": 12.53, "c": 8.302, "beta": 106.91}, "sites": [["Rb", "2a", 0, 0, 0], ["Rb", "4g", 0, 0.3309, 0], ["U", "4h", 0, 0.1664, 0.5], ["Zr", "2d", 0, 0.5, 0.5], ["Se", "4i", 0.2483, 0, 0.7001], ["Se", "8j", 0.2257, 0.3407, 0.699]], "relaxed_in": "r²SCAN+rVV10", "starting_structure": "a calculated one from the Alexandria database"}, "values": {"sites": {"Rb1": {"Vzz_1e21_V_per_m2": -5.86, "asymmetry": 0.07, "Vzz_axis": "at 40° to its shortest bond (to Se)", "isotope": "87Rb", "quadrupole_coupling_size_MHz": 18.9, "highest_NQR_line_MHz": 9.47}, "Rb2": {"Vzz_1e21_V_per_m2": -5.66, "asymmetry": 0.01, "Vzz_axis": "at 40° to its shortest bond (to Se)", "isotope": "87Rb", "quadrupole_coupling_size_MHz": 18.3, "highest_NQR_line_MHz": 9.13}, "U": {"Vzz_1e21_V_per_m2": null}, "Zr": {"Vzz_1e21_V_per_m2": -4.32, "asymmetry": 0.03, "isotope": "91Zr", "quadrupole_coupling_size_MHz": 18.4, "highest_NQR_line_MHz": 5.51}, "Se1": {"Vzz_1e21_V_per_m2": 4.31, "asymmetry": 0.1}, "Se2": {"Vzz_1e21_V_per_m2": 4.24, "asymmetry": 0.12}}}, "ground_state": {"method": "r²SCAN+rVV10", "program": "dft", "energy_above_hull_meV_per_atom": 25, "magnetic_order": "antiferromagnetic", "kind_of_order_is_decided_in_this_method": false}, "notes_on_the_results": {"notes": ["In 10²¹ V/m², Vzz comes out as +5.88 (asymmetry 0.04) at U. That isn't given as a value, since the f shell may be partly filled, and this calculation can't be relied on for which of its orbitals are filled.", "At Zr, Se1 and Se2, a coarser mesh of k-points may change the gradient by up to a quarter, or by 0.04 × 10²¹ V/m² where it is small.", "The remaining notes are on the crystal's structure and ground state.", "The ground state's moments on uranium are the spins alone, without the orbital moments that spin–orbit coupling brings. The real moments on uranium, and their order, may be quite different, and in many such metals they vanish.", "The magnetic order is undecided, since the lowest states are too close to rank with confidence."]}, "run_times": {"this_property": ["r²SCAN+rVV10 single point with electric field gradients, 2 runs (24 atoms, spin-polarised): 7.8 min (147 k-points) and 14 min (300 k-points) on 16 vCPUs (Intel Xeon)."]}}